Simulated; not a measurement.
{"formula": "FeIn2S4", "space_group": "I-42m", "property": "orbital make-up of the electronic states", "method": {"name": "r²SCAN+rVV10, with Löwdin's projections of the states", "program": "our DFT code", "known_error": "In our tests on 61 crystals, our DFT code and VASP agreed within 0.05 eV on a centre and 1 point on a share nine times in ten, but another choice of orbitals often changes a share by 10 to 60% of itself, and typically moves a centre by 0.1 eV, or by 0.3 for an early metal's d and 0.7 for a metal's p."}, "notes": ["Our DFT code projects the states on free atoms' orbitals, made orthogonal by Löwdin's method, and our own script averages over energy, so counts and shares are approximate.", "A shell's centre is the mean energy of the middle 80% of its filled states, over all its element's atoms, and its marks are the means around their 10% and 90% points. Its count includes its share of the bonds, so a formally empty shell has one too.", "Energies are from the valence-band top, and states are counted down to −12 eV, or −17 for In 5s, In 5p and S 3p. A shell may have gaps between its marks, so its centre is a mean and needn't be a level. Weight in a distant band can pull a mark far out, and the centre too.", "The shares of the highest filled and the lowest empty state are means over any states that are degenerate with them. Those within 0.3 eV can differ, since a flatter band nearby can outweigh that state.", "The rest of the states lies in shells that aren't named, such as most elements' outer s, or in no orbital, as between the atoms. Most metals' empty p shells aren't projected on, so their neighbours' counts and shares take in part of that weight.", "These states are calculated without spin–orbit coupling, which would split In 5p.", "The remaining notes are on the crystal's structure and ground state.", "Without a U, the gap in r²SCAN+rVV10 of a compound with moments on an open d shell can be several times too narrow.", "r²SCAN+rVV10 can choose the wrong magnetic order, or give one to a crystal that really has none."], "caution": "The crystal's structure or ground state is in some doubt; see the notes after the results.", "values": {"filled_shells": {"Fe 3d": {"electrons_per_atom": 6.3, "centre_eV": -3.1, "lower_mark_eV": -4.9, "upper_mark_eV": -0.5}, "In 5s": {"electrons_per_atom": 1.0, "centre_eV": -7.24, "lower_mark_eV": -13.7, "upper_mark_eV": -4.1}, "In 5p": {"electrons_per_atom": 1.5, "centre_eV": null, "lower_mark_eV": null, "upper_mark_eV": -2.5}, "S 3p": {"electrons_per_atom": 4.7, "centre_eV": -3.43, "lower_mark_eV": -5.9, "upper_mark_eV": -1.6}}, "shares_within_0.3_eV_of_the_valence_band_top_percent": {"Fe 3d": 83, "S 3p": 7, "In 5p": 4, "In 5s": 3, "the rest": 3}, "shares_within_0.3_eV_of_the_conduction_band_bottom_percent": {"Fe 3d": 55, "In 5s": 19, "S 3p": 11, "In 5p": 2, "the rest": 12}, "shares_of_the_highest_filled_state_percent": {"Fe 3d": 83, "S 3p": 8, "In 5p": 5, "In 5s": 2, "the rest": 2}, "shares_of_the_lowest_empty_state_percent": {"Fe 3d": 35, "In 5s": 32, "S 3p": 14, "the rest": 19}}, "structure": {"cell": {"a": 5.554, "c": 10.929}, "sites": [["Fe", "2a", 0, 0, 0], ["In", "4d", 0, 0.5, 0.25], ["S", "8i", 0.2505, 0.2505, 0.112]], "relaxed_in": "r²SCAN+rVV10", "starting_structure": "a calculated one from the Alexandria database"}, "ground_state": {"method": "r²SCAN+rVV10", "program": "our DFT code", "energy_above_hull_meV_per_atom": 36, "magnetic_order": "antiferromagnetic"}, "notes_on_the_results": {"notes": ["Part of In 5p lies far down, among the s bands, which pull its lower mark down to −13.5 eV, and can pull its centre too, which comes out at −6.59 eV, so neither is given as a value.", "The remaining notes are on the crystal's structure and ground state.", "Another structure of this formula, one from the Materials Project in space group Fd-3m, lies 28 meV per atom below the crystal."]}, "run_times": {"this_property": ["Our DFT code, r²SCAN+rVV10 single point with density of states (14 atoms, 6×6×6 k-mesh, 11×11×11 k-mesh for the density of states, spin-polarised): 2.8 min on 16 vCPUs (AMD EPYC)."]}}